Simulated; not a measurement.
{"formula": "Sr2GaRuO6", "space_group": "Fm-3m", "property": "orbital make-up of the electronic states", "method": {"name": "r²SCAN, with Löwdin's projections of the states", "program": "our DFT code", "known_error": "In our tests on 61 crystals, our DFT code and VASP agreed within 0.05 eV on a centre and 1 point on a share nine times in ten, but another choice of orbitals often changes a share by 10 to 60% of itself, and typically moves a centre by 0.1 eV, or by 0.3 for an early metal's d and 0.7 for a metal's p."}, "notes": ["Our DFT code projects the states on free atoms' orbitals, made orthogonal by Löwdin's method, and our own script averages over energy, so counts and shares are approximate.", "A shell's centre is the mean energy of the middle 80% of its filled states, over all its element's atoms, and its marks are the means around their 10% and 90% points. Its count includes its share of the bonds, so a formally empty shell has one too.", "What a shell has below the lowest energy that is counted, as in the 2s bands of N, O and F, is left out, so its count can be short.", "Energies are from the valence-band top, and states are counted down to −12 eV, or −17 for Ga 4s. A shell may have gaps between its marks, so its centre is a mean and needn't be a level. Weight in a distant band can pull a mark far out, and the centre too.", "The shares of the highest filled and the lowest empty state are means over any states that are degenerate with them. Those within 0.3 eV can differ, since a flatter band nearby can outweigh that state.", "The rest of the states lies in shells that aren't named, such as most elements' outer s, or in no orbital, as between the atoms. Most metals' empty p shells aren't projected on, so their neighbours' counts and shares take in part of that weight.", "The empty d shell of Sr is projected on for the shares, and not for the counts.", "The d shell of Sr is wide enough to take in part of the neighbours' states, so its weight in the filled states can be too high.", "The remaining notes are on the crystal's structure and ground state.", "r²SCAN can choose the wrong magnetic order, or give one to a crystal that really has none."], "caution": "The crystal's structure or ground state is in some doubt; see the notes after the results.", "structure": {"cell": {"a": 7.804}, "sites": [["Sr", "8c", 0.25, 0.25, 0.25], ["Ga", "4a", 0, 0, 0], ["Ru", "4b", 0.5, 0.5, 0.5], ["O", "24e", 0.2511, 0, 0]], "relaxed_in": "r²SCAN", "starting_structure": "a calculated one from the Alexandria database"}, "values": {"filled_shells": {"Ga 4s": {"electrons_per_atom": 0.4, "centre_eV": -7.53, "lower_mark_eV": -8.1, "upper_mark_eV": -5.1}, "Ga 4p": {"electrons_per_atom": 0.7, "centre_eV": -5.07, "lower_mark_eV": -6.5, "upper_mark_eV": -2.2}, "Ru 4d": {"electrons_per_atom": 5.6, "centre_eV": -4.53, "lower_mark_eV": -6.6, "upper_mark_eV": -0.5}, "O 2p": {"electrons_per_atom": 5.1, "centre_eV": -3.01, "lower_mark_eV": -6.1, "upper_mark_eV": -1.1}}, "shares_within_0.3_eV_of_the_valence_band_top_percent": {"O 2p": 59, "Ru 4d": 36, "Sr 4d": 3, "the rest": 2}, "shares_within_0.3_eV_of_the_conduction_band_bottom_percent": {"Ru 4d": 64, "O 2p": 28, "Sr 4d": 4, "the rest": 3}, "shares_of_the_highest_filled_state_percent": {"O 2p": 60, "Ru 4d": 36, "Sr 4d": 2, "the rest": 1}, "shares_of_the_lowest_empty_state_percent": {"Ru 4d": 68, "O 2p": 23, "Sr 4d": 5, "the rest": 4}}, "ground_state": {"method": "r²SCAN", "program": "our DFT code", "energy_above_hull_meV_per_atom": 0, "magnetic_order": "antiferromagnetic"}, "notes_on_the_results": {"notes": ["The remaining notes are on the crystal's structure and ground state.", "Without a U, the gap in r²SCAN of a compound with moments on an open d shell can be several times too narrow.", "The ground state leaves out spin–orbit coupling, which is strong on Ru, and can change or remove the moments, and with them the order and any gap."]}, "run_times": {"this_property": ["Our DFT code, r²SCAN single point with density of states, 2 runs (20 atoms, 144 k-points, 700-point k-mesh for the density of states, spin-polarised): 44 to 55 s each on 16 vCPUs (AMD EPYC).", "Of these, the runs added for the analysis of the shells (methods run: r²SCAN) used 15 vCPU-minutes.", "Of these, the runs added for the analysis of the band edges (methods run: r²SCAN) used 12 vCPU-minutes.", "A calculation may also rest on runs that weren't added for it."]}}